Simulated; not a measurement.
{"formula": "C6H15N3O9", "space_group": "P2_1", "property": "electric field gradients and quadrupole couplings", "method": {"name": "r²SCAN+rVV10", "program": "dft", "known_error": "In our tests on 74 crystals, 83 quadrupole couplings of various elements lay typically 10% from the measured ones, and within 25% four times in five, though small ones can be far off."}, "notes": ["The gradients are for atoms at rest. Vzz is the tensor's principal value of largest size. A coupling is the size of eQVzz/h, for the isotope's tabulated quadrupole moment Q (Stone, IAEA, INDC(NDS)-0833, 2021). A site's number counts its element's sites in the structure's order.", "Our tests had no ²H, and no ¹⁴N in a molecule. Where water or a CH₃, NH₃ or NH₄ group turns, a measured coupling is an average, and can be far smaller.", "The remaining notes are on the crystal's structure and ground state.", "In a crystal of molecules, the gap in r²SCAN+rVV10 was typically 35 to 45% narrower than by G₀W₀ in our tests."], "caution": "Some of these results are doubtful; see the notes after them.", "values": {"sites": {"C1": {"Vzz_1e21_V_per_m2": 3.69, "asymmetry": 0.61}, "C2": {"Vzz_1e21_V_per_m2": 3.49, "asymmetry": 0.25}, "C3": {"Vzz_1e21_V_per_m2": 3.52, "asymmetry": 0.5}, "C4": {"Vzz_1e21_V_per_m2": 3.64, "asymmetry": 0.2}, "C5": {"Vzz_1e21_V_per_m2": 3.83, "asymmetry": 0.3}, "C6": {"Vzz_1e21_V_per_m2": 3.75, "asymmetry": 0.56}, "H1": {"Vzz_1e21_V_per_m2": 2.26, "asymmetry": 0.06, "isotope": "2H", "quadrupole_coupling_size_MHz": 0.156, "highest_NQR_line_MHz": 0.12}, "H2": {"Vzz_1e21_V_per_m2": 1.29, "asymmetry": 0.14, "isotope": "2H", "quadrupole_coupling_size_MHz": 0.089, "highest_NQR_line_MHz": 0.07}, "H3": {"Vzz_1e21_V_per_m2": 2.79, "asymmetry": 0.05, "isotope": "2H", "quadrupole_coupling_size_MHz": 0.193, "highest_NQR_line_MHz": 0.147}, "H4": {"Vzz_1e21_V_per_m2": 2.62, "asymmetry": 0.06, "isotope": "2H", "quadrupole_coupling_size_MHz": 0.181, "highest_NQR_line_MHz": 0.139}, "H5": {"Vzz_1e21_V_per_m2": 2.57, "asymmetry": 0.06, "isotope": "2H", "quadrupole_coupling_size_MHz": 0.178, "highest_NQR_line_MHz": 0.136}, "H6": {"Vzz_1e21_V_per_m2": 2.69, "asymmetry": 0.04, "isotope": "2H", "quadrupole_coupling_size_MHz": 0.186, "highest_NQR_line_MHz": 0.141}, "H7": {"Vzz_1e21_V_per_m2": 3.03, "asymmetry": 0.03, "isotope": "2H", "quadrupole_coupling_size_MHz": 0.21, "highest_NQR_line_MHz": 0.159}, "H8": {"Vzz_1e21_V_per_m2": 3.68, "asymmetry": 0.13, "isotope": "2H", "quadrupole_coupling_size_MHz": 0.254, "highest_NQR_line_MHz": 0.199}, "H9": {"Vzz_1e21_V_per_m2": 2.49, "asymmetry": 0.04, "isotope": "2H", "quadrupole_coupling_size_MHz": 0.172, "highest_NQR_line_MHz": 0.131}, "H10": {"Vzz_1e21_V_per_m2": 3.39, "asymmetry": 0.15, "isotope": "2H", "quadrupole_coupling_size_MHz": 0.234, "highest_NQR_line_MHz": 0.185}, "H11": {"Vzz_1e21_V_per_m2": 2.64, "asymmetry": 0.06, "isotope": "2H", "quadrupole_coupling_size_MHz": 0.182, "highest_NQR_line_MHz": 0.14}, "H12": {"Vzz_1e21_V_per_m2": 2.74, "asymmetry": 0.02, "isotope": "2H", "quadrupole_coupling_size_MHz": 0.19, "highest_NQR_line_MHz": 0.143}, "H13": {"Vzz_1e21_V_per_m2": 2.81, "asymmetry": 0.07, "isotope": "2H", "quadrupole_coupling_size_MHz": 0.194, "highest_NQR_line_MHz": 0.149}, "H14": {"Vzz_1e21_V_per_m2": 2.7, "asymmetry": 0.09, "isotope": "2H", "quadrupole_coupling_size_MHz": 0.187, "highest_NQR_line_MHz": 0.145}, "H15": {"Vzz_1e21_V_per_m2": 2.63, "asymmetry": 0.06, "isotope": "2H", "quadrupole_coupling_size_MHz": 0.182, "highest_NQR_line_MHz": 0.139}, "O1": {"Vzz_1e21_V_per_m2": 12.1, "asymmetry": 0.22, "isotope": "17O", "quadrupole_coupling_size_MHz": 7.5, "highest_NQR_line_MHz": 2.23}, "O2": {"Vzz_1e21_V_per_m2": -14.5, "asymmetry": 0.12, "isotope": "17O", "quadrupole_coupling_size_MHz": 8.97, "highest_NQR_line_MHz": 2.68}, "O3": {"Vzz_1e21_V_per_m2": 20.8, "asymmetry": 0.94, "isotope": "17O", "quadrupole_coupling_size_MHz": 12.9, "highest_NQR_line_MHz": 3.45}, "O4": {"Vzz_1e21_V_per_m2": 21.9, "asymmetry": 0.71, "isotope": "17O", "quadrupole_coupling_size_MHz": 13.5, "highest_NQR_line_MHz": 3.76}, "O5": {"Vzz_1e21_V_per_m2": -12.5, "asymmetry": 0.54, "isotope": "17O", "quadrupole_coupling_size_MHz": 7.76, "highest_NQR_line_MHz": 2.22}, "O6": {"Vzz_1e21_V_per_m2": -11.6, "asymmetry": 0.75, "isotope": "17O", "quadrupole_coupling_size_MHz": 7.2, "highest_NQR_line_MHz": 1.99}, "O7": {"Vzz_1e21_V_per_m2": -16.1, "asymmetry": 0.98, "isotope": "17O", "quadrupole_coupling_size_MHz": 9.94, "highest_NQR_line_MHz": 2.64}, "O8": {"Vzz_1e21_V_per_m2": 21.1, "asymmetry": 0.83, "isotope": "17O", "quadrupole_coupling_size_MHz": 13.0, "highest_NQR_line_MHz": 3.55}, "O9": {"Vzz_1e21_V_per_m2": -16.2, "asymmetry": 0.91, "isotope": "17O", "quadrupole_coupling_size_MHz": 10.1, "highest_NQR_line_MHz": 2.7}, "N1": {"Vzz_1e21_V_per_m2": 0.42, "asymmetry": 0.54, "Vzz_axis": "towards a neighbouring O", "isotope": "14N", "quadrupole_coupling_size_MHz": 0.209, "highest_NQR_line_MHz": 0.185}, "N2": {"Vzz_1e21_V_per_m2": 2.11, "asymmetry": 0.4, "Vzz_axis": "towards a neighbouring C", "isotope": "14N", "quadrupole_coupling_size_MHz": 1.04, "highest_NQR_line_MHz": 0.888}, "N3": {"Vzz_1e21_V_per_m2": 2.32, "asymmetry": 0.26, "Vzz_axis": "towards a neighbouring C", "isotope": "14N", "quadrupole_coupling_size_MHz": 1.15, "highest_NQR_line_MHz": 0.934}}}, "structure": {"cell": {"a": 5.847, "b": 8.011, "c": 11.343, "beta": 99.74}, "sites": [["C", "2a", 0.0478, 0, 0.3626], ["C", "2a", 0.2329, 0.8892, 0.4337], ["C", "2a", 0.3001, 0.15, 0.8502], ["C", "2a", 0.3552, 0.1822, 0.9837], ["C", "2a", 0.3897, 0.6492, 0.966], ["C", "2a", 0.4601, 0.8988, 0.3846], ["H", "2a", 0.0332, 0.1184, 0.0251], ["H", "2a", 0.139, 0.5163, 0.8013], ["H", "2a", 0.1145, 0.9357, 0.5943], ["H", "2a", 0.1151, 0.17, 0.8179], ["H", "2a", 0.1696, 0.7605, 0.4275], ["H", "2a", 0.222, 0.9524, 0.0324], ["H", "2a", 0.2564, 0.0981, 0.1382], ["H", "2a", 0.2304, 0.9173, 0.8195], ["H", "2a", 0.3303, 0.0605, 0.5721], ["H", "2a", 0.2918, 0.328, 0.4884], ["H", "2a", 0.3186, 0.3125, 0.002], ["H", "2a", 0.3844, 0.8605, 0.6136], ["H", "2a", 0.3977, 0.2397, 0.8066], ["H", "2a", 0.4206, 0.8743, 0.2888], ["H", "2a", 0.4655, 0.5238, 0.6025], ["O", "2a", 0.0079, 0.958, 0.25], ["O", "2a", 0.0474, 0.6126, 0.5915], ["O", "2a", 0.0683, 0.3628, 0.177], ["O", "2a", 0.1793, 0.449, 0.3599], ["O", "2a", 0.2407, 0.716, 0.0179], ["O", "2a", 0.3518, 0.5554, 0.8752], ["O", "2a", 0.3678, 0.9867, 0.8216], ["O", "2a", 0.3653, 0.2497, 0.2869], ["O", "2a", 0.3759, 0.2788, 0.5623], ["N", "2a", 0.204, 0.3539, 0.2734], ["N", "2a", 0.2055, 0.0787, 0.0483], ["N", "2a", 0.2686, 0.9389, 0.5615]], "relaxed_in": "r²SCAN+rVV10", "starting_structure": "a measured one from the Crystallography Open Database"}, "ground_state": {"method": "r²SCAN+rVV10", "program": "dft", "energy_above_hull_meV_per_atom": 260, "magnetic_order": "none"}, "notes_on_the_results": {"notes": ["By Löwdin's projections, N1's p orbital along the axis of Vzz holds 0.99 electrons, and the two across it 1.07 each on average; N2's p orbital along the axis of Vzz holds 1.27 electrons, and the two across it 1.41 each on average; N3's p orbital along the axis of Vzz holds 1.27 electrons, and the two across it 1.41 each on average. These counts move charge from anions to cations, so they compare only between sites with like neighbours, and to about 0.03 electron. In our tests an imbalance of under 0.2 electron followed the gradient poorly.", "Where the asymmetry is near 1, Vzz's sign and axis say little."]}, "run_times": {"this_property": ["r²SCAN+rVV10 single point with electric field gradients (66 atoms, 84 k-points): 49 s on 16 vCPUs (Intel Xeon).", "r²SCAN+rVV10 single point (66 atoms, 84 k-points): 45 s on 16 vCPUs (AMD EPYC).", "Together these used 25 vCPU-minutes."]}}